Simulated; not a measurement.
{"formula": "Cs2NaP7", "space_group": "P2_1/c", "property": "electric field gradients and quadrupole couplings", "method": {"name": "r²SCAN+rVV10", "program": "dft", "known_error": "In our tests on 74 crystals, 83 quadrupole couplings of various elements lay typically 10% from the measured ones, and within 25% four times in five, though small ones can be far off."}, "notes": ["The gradients are for atoms at rest. Vzz is the tensor's principal value of largest size. A coupling is the size of eQVzz/h, for the isotope's tabulated quadrupole moment Q (Stone, IAEA, INDC(NDS)-0833, 2021). A site's number counts its element's sites in the structure's order.", "The remaining notes are on the crystal's structure and ground state.", "The gap in r²SCAN+rVV10 is typically 20 to 30% too narrow, by our tests."], "caution": "Some of these results are doubtful; see the notes after them.", "structure": {"cell": {"a": 11.186, "b": 10.517, "c": 9.844, "beta": 90.3}, "sites": [["Cs", "4e", 0.0101, 0.2073, 0.4665], ["Cs", "4e", 0.2643, 0.009, 0.8441], ["Na", "4e", 0.4694, 0.7092, 0.9478], ["P", "4e", 0.1026, -0.0028, 0.1843], ["P", "4e", 0.2168, 0.6448, 0.784], ["P", "4e", 0.2211, 0.1558, 0.1958], ["P", "4e", 0.261, 0.5467, 0.9754], ["P", "4e", 0.3279, 0.1256, 0.3919], ["P", "4e", 0.3843, 0.6288, 0.6721], ["P", "4e", 0.4089, 0.0718, 0.1907]], "relaxed_in": "r²SCAN+rVV10", "starting_structure": "a guess, made by putting other elements into another crystal's structure, and relaxing or resizing it with learned potentials"}, "values": {"sites": {"Cs1": {"Vzz_1e21_V_per_m2": 4.02, "asymmetry": 0.44, "isotope": "133Cs", "quadrupole_coupling_size_MHz": 0.333, "highest_NQR_line_MHz": 0.07}, "Cs2": {"Vzz_1e21_V_per_m2": -4.85, "asymmetry": 0.29, "isotope": "133Cs", "quadrupole_coupling_size_MHz": 0.402, "highest_NQR_line_MHz": 0.085}, "Na": {"Vzz_1e21_V_per_m2": 0.76, "asymmetry": 0.65, "Vzz_axis": "at 39° to its shortest bond (to P)", "isotope": "23Na", "quadrupole_coupling_size_MHz": 1.91, "highest_NQR_line_MHz": 1.02}, "P1": {"Vzz_1e21_V_per_m2": 9.78, "asymmetry": 0.89}, "P2": {"Vzz_1e21_V_per_m2": -9.52, "asymmetry": 0.04}, "P3": {"Vzz_1e21_V_per_m2": -7.14, "asymmetry": 0.85}, "P4": {"Vzz_1e21_V_per_m2": 9.97, "asymmetry": 0.9}, "P5": {"Vzz_1e21_V_per_m2": -7.58, "asymmetry": 0.73}, "P6": {"Vzz_1e21_V_per_m2": 10.1, "asymmetry": 0.86}, "P7": {"Vzz_1e21_V_per_m2": -7.61, "asymmetry": 0.69}}}, "ground_state": {"method": "r²SCAN+rVV10", "program": "dft", "energy_above_hull_meV_per_atom": 0, "magnetic_order": "none"}, "notes_on_the_results": {"notes": ["Where the asymmetry is near 1, Vzz's sign and axis say little."]}, "run_times": {"this_property": ["r²SCAN+rVV10 single point with electric field gradients (40 atoms, 36 k-points): 53 s on 16 vCPUs (Intel Xeon)."]}}